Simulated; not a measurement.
{"formula": "Sr11Mg2Si10", "space_group": "C2/m", "property": "vacancy", "of": {"defect": "Sr vacancy", "site": ["Sr", "2a", 0, 0, 0], "charge": 0}, "method": {"name": "r²SCAN supercell, relaxed in a fixed cell", "program": "dft", "known_error": "In 25 pure metals the vacancy's energy was 0.3 eV from the measured one on average and up to 1.1 eV off; no alloy or metallic compound was checked, and of magnetic compounds only two oxides, whose O vacancies were 0.3 and 0.9 eV too high."}, "notes": ["It is in a ferromagnetic supercell of 69 atoms that repeats every 12.2 Å.", "In the compound the chemical potential of Sr is at most its element's, and wherever it is lower, the vacancy costs less by as much.", "An element's sites are numbered in the order in which the structure lists them."], "caution": "The crystal's structure or ground state is in some doubt; see the notes after the results.", "structure": {"cell": {"a": 19.695, "b": 4.759, "c": 14.872, "beta": 112.09}, "sites": [["Sr", "2a", 0, 0, 0], ["Sr", "4i", 0.0717, 0, 0.4424], ["Sr", "4i", 0.1441, 0, 0.7162], ["Sr", "4i", 0.294, 0, 0.6223], ["Sr", "4i", 0.3425, 0, 0.8955], ["Sr", "4i", 0.4828, 0, 0.1971], ["Mg", "4i", 0.2801, 0, 0.0828], ["Si", "4i", 0.1113, 0, 0.2366], ["Si", "4i", 0.1433, 0, 0.9297], ["Si", "4i", 0.2398, 0, 0.2532], ["Si", "4i", 0.3307, 0, 0.4205], ["Si", "4i", 0.4544, 0, 0.4163]], "relaxed_in": "r²SCAN", "starting_structure": "a calculated one from the Materials Project"}, "values": {"formation_energy_with_its_atom_put_in_its_element_eV": 1.42, "the_same_with_no_atom_moved_eV": 2.02, "element_as": "fcc Sr (space group Fm-3m, ferromagnetic in r²SCAN, unlike the real metal; the moments lower that metal by about 8 meV per Sr atom)", "change_of_net_moment_muB": 0.0}, "ground_state": {"method": "r²SCAN", "program": "dft", "energy_above_hull_meV_per_atom": 6, "magnetic_order": "ferromagnetic", "kind_of_order_is_decided_in_this_method": false}, "notes_on_the_results": {"notes": ["Of the sites that DFT relaxed, the cheapest is Sr1.", "Relaxing moves the nearest atoms: 4 Si by 0.19 Å outwards; 8 Sr by 0.23 Å inwards.", "A learned potential (PET-OMat) gave DFT its first guesses, and found no other low minimum by pushing the atoms around this vacancy. Also relaxed: Sr6, 0.71 eV higher (its largest move is Sr's 0.35 Å); Sr5, 0.72 eV higher (its largest move is Sr's 0.38 Å); Sr2, 0.84 eV higher (its largest move is Si's 0.22 Å). That comparison is only on the relaxation's coarser k-points. Further sites were relaxed only with that potential, which puts Sr4 and Sr3 higher, though it can misrank them.", "The remaining notes are on the crystal's structure and ground state.", "The magnetic order is undecided, since no order with opposed spins was tried. DFT often gives a metal weak moments that the real one lacks, so this one's may not be real."]}, "run_times": {"this_property": ["The learned potential PET-OMat, relaxations of a supercell with a vacancy (68 atoms, 6 defect positions): 35 s on 16 vCPUs (AMD EPYC).", "r²SCAN relaxation in a fixed cell, 7 runs (12 k-points, spin-polarised): from 39 s (69 atoms, 4 steps) to 3.8 min (68 atoms, 7 steps) on 16 vCPUs, summing to 16 min.", "r²SCAN single point, 8 runs (spin-polarised): from 10 s (23 atoms, 36 k-points) to 3.2 min (68 atoms, 72 k-points) on 16 vCPUs, summing to 11 min.", "Together these used 7.3 vCPU-hours.", "Its runs, timed or not, include those on the perfect crystal, but not any shared ones behind its element's energy."]}}